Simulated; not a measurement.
{"formula": "CaNi5Zn7", "space_group": "Imm2", "property": "orbital make-up of the electronic states", "method": {"name": "r²SCAN, with Löwdin's projections of the states", "program": "our DFT code", "known_error": "In our tests on 61 crystals, our DFT code and VASP agreed within 0.05 eV on a centre and 1 point on a share nine times in ten, but another choice of orbitals often changes a share by 10 to 60% of itself, and typically moves a centre by 0.1 eV, or by 0.3 for an early metal's d and 0.7 for a metal's p."}, "notes": ["Our DFT code projects the states on free atoms' orbitals, made orthogonal by Löwdin's method, and our own script averages over energy, so counts and shares are approximate.", "A shell's centre is the mean energy of the middle 80% of its filled states, over all its element's atoms, and its marks are the means around their 10% and 90% points. Its count includes its share of the bonds, so a formally empty shell has one too.", "In our tests against measurement (in arXiv:1505.05245 and arXiv:2007.11150), r²SCAN put the d states of Zn and Cd 1.6 to 3.2 eV too high.", "Energies are from the Fermi level, and states are counted down to −12 eV, or −17 for Zn 3d. A shell may have gaps between its marks, so its centre is a mean and needn't be a level. Weight in a distant band can pull a mark far out, and the centre too.", "Densities of states are of both spins, and are converged to about 5%, except beside narrow peaks and in dips. Those at the Fermi level are averaged over about 0.1 eV, so beside a steep edge they take in its tail.", "The empty d shell of Ca is projected on for the shares, and not for the counts.", "The d shell of Ca is wide enough to take in part of the neighbours' states, so its weight at the Fermi level can be too high."], "caution": "Some of these results are doubtful; see the notes after them.", "structure": {"cell": {"a": 4.973, "b": 8.441, "c": 8.363}, "sites": [["Ca", "2a", 0, 0, 0], ["Ni", "2b", 0, 0.5, 0.2743], ["Ni", "8e", 0.2486, 0.2505, 0.7584], ["Zn", "2a", 0, 0, 0.3457], ["Zn", "2a", 0, 0, 0.6654], ["Zn", "2b", 0, 0.5, 0.7372], ["Zn", "4d", 0, 0.2843, 0.5044], ["Zn", "4d", 0, 0.345, 0.0163]], "relaxed_in": "r²SCAN", "starting_structure": "a calculated one from the Alexandria database"}, "values": {"filled_shells": {"Ni 3d": {"electrons_per_atom": 9.0, "centre_eV": -1.77, "lower_mark_eV": -3.2, "upper_mark_eV": -0.7}, "Zn 3d": {"electrons_per_atom": 10.0, "centre_eV": -7.48, "lower_mark_eV": -8.0, "upper_mark_eV": -7.0}}, "states_at_the_fermi_level_per_eV_per_atom": 0.38, "mean_states_per_eV_per_atom_in_ranges_from_the_fermi_level": {"−1.5 to 0 eV": 1.08, "−0.3 to 0 eV": 0.46, "0 to 0.3 eV": 0.39, "0 to 1.5 eV": 0.41}, "shares_at_the_fermi_level_percent": {"Ni 3d": 47, "Ca 3d": 6, "Zn 3d": 1, "the rest": 46}, "states_at_the_fermi_level_per_eV_per_atom_of_its_element": {"Ca 3d": 0.32, "Ni 3d": 0.47, "Zn 3d": 0.009}}, "ground_state": {"method": "r²SCAN", "program": "our DFT code", "energy_above_hull_meV_per_atom": 31, "magnetic_order": "none"}, "notes_on_the_results": {"notes": ["Within 1.5 eV of the Fermi level the density of states, per eV and atom and averaged over about 0.1 eV, is highest (1.87) at −0.90 eV. It stays above half of that from −2.93 to −0.68 eV, which reaches beyond those 1.5 eV. Within 1.5 eV of the Fermi level it is lowest (0.35) at +1.45 eV.", "The rest of the states lies in shells that aren't named, such as most elements' outer s, or in no orbital, as between the atoms. At the Fermi level it is so large that the named shells are a poor description. Most metals' empty p shells aren't projected on, so their neighbours' counts and shares take in part of that weight."]}, "run_times": {"this_property": ["Our DFT code, r²SCAN single point with density of states, 2 runs (13 atoms, 8×8×8 k-mesh, 15×15×15 k-mesh for the density of states): 95 s to 1.9 min each on 16 vCPUs (AMD EPYC).", "Of these, the runs added for the analysis of the shells (methods run: r²SCAN) used 31 vCPU-minutes.", "Of these, the runs added for the analysis of the Fermi level (methods run: r²SCAN) used 25 vCPU-minutes.", "A calculation may also rest on runs that weren't added for it."]}}